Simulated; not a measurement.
{"formula": "Sc2S3", "space_group": "C2/m", "property": "Bader charges", "method": {"name": "r²SCAN, with Bader's analysis of the density", "program": "our DFT code", "known_error": "In our tests on over 100 crystals, our DFT code's and VASP's mean charges of an element differed by 0.01 e in the median, and by about 0.3 e at most, in perchlorates, where our DFT code's match a calculation with all the electrons."}, "notes": ["A Bader charge is not an oxidation state: in a salt it's usually smaller, and in an alloy it also counts how the atoms share the space.", "Our own script averages the atoms' charges, and gives any maximum of the density on a bond between two like atoms of a non-metal or metalloid to those atoms.", "The remaining notes are on the crystal's structure and ground state.", "The gap in r²SCAN is typically 20 to 30% too narrow, by our tests."], "values": {"mean_charges_e": {"Sc": 1.88, "S": -1.25}, "mean_basin_volumes_Å3": {"Sc": 10.0, "S": 28.8}}, "structure": {"cell": {"a": 6.404, "b": 11.076, "c": 6.37, "beta": 109.55}, "sites": [["Sc", "2a", 0, 0, 0], ["Sc", "2d", 0, 0.5, 0.5], ["Sc", "4g", 0, 0.3328, 0], ["S", "4i", 0.2622, 0, 0.7556], ["S", "8j", 0.2487, 0.338, 0.7595]], "relaxed_in": "r²SCAN", "starting_structure": "a calculated one from the Materials Project"}, "ground_state": {"method": "r²SCAN", "program": "our DFT code", "energy_above_hull_meV_per_atom": 0, "magnetic_order": "none"}, "run_times": {"this_property": ["Our DFT code, r²SCAN single point with Bader charges (10 atoms, 192 k-points): 10 s on 4 vCPUs (AMD EPYC)."]}}